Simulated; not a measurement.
{"formula": "CrF2", "space_group": "P2_1/c", "property": "relaxed structure and ground state", "method": {"name": "B3LYP", "program": "dft", "in_general": "The crystal is relaxed with density functional theory in a plane-wave PAW code, using B3LYP, a hybrid functional that was fitted to molecules, with a fifth of exact exchange, with spin. DFT starts from a learned potential's guess (PET-MAD or PET-OMat) where that lies near the starting structure, and from the starting structure too where the guess goes far. A few collinear magnetic orders are tried wherever a moment survives, and the relaxation keeps the starting symmetry unless such an order lowers it. All this is at 0 K, for perfectly ordered crystals, without zero-point energy, spin–orbit coupling, a Hubbard U or long-range dispersion forces. Here r²SCAN relaxes each crystal first and searches its magnetic orders. B3LYP then relaxes it again on a coarser k-mesh, and its energy is corrected to the usual mesh by the change that r²SCAN shows between the two. In HSE06, where we tested it, that leaves an error of about 2 meV per atom in an insulator, and up to 20 in a metal. Where both functionals give a crystal no moments and a gap of over 0.15 eV, and r²SCAN shows that the coarser mesh displaces its structure, that is corrected in the same way."}, "structure": {"cell": {"a": 3.616, "b": 4.779, "c": 5.569, "beta": 121.1}, "sites": [["Cr", "2a", 0, 0, 0], ["F", "4e", 0.2347, 0.2047, 0.7948]], "relaxed_in": "B3LYP", "starting_structure": "a measured one from the Crystallography Open Database", "before_relaxation": {"space_group": "P2_1/c", "cell": {"a": 3.505, "b": 4.718, "c": 5.561, "beta": 122.27}, "sites": [["Cr", "2a", 0, 0, 0], ["F", "4e", 0.253, 0.203, 0.797]]}}, "values": {"volume_Å3_per_atom": 13.73, "density_g_per_cm3": 3.63, "formation_energy_eV_per_atom": -2.931, "band_gap_eV": 4.1, "least_direct_gap_eV": 4.13, "magnetic_order": "antiferromagnetic", "net_spin_moment_μB_per_formula_unit": 0.0, "largest_atomic_spin_moment_μB": 3.13}, "measured": ["Measured at an unlisted temperature: a = 3.505 Å, b = 4.718 Å, c = 5.561 Å and β = 122.27° (Wyckoff, Crystal Structures, volume 1, 1963; COD 9009095). The relaxed volume is 6.0% larger. In the measured cell, the relaxed fractional coordinates put every atom within 0.06 Å of its measured place."], "notes_on_the_results": {"notes": ["Relaxed CrF₂: space group P2_1/c, 6 atoms in the primitive cell, 13.73 Å³ per atom, 3.63 g/cm³", "Neighbours: Cr has 6 F (2 at 1.99, 2 at 2.00 and 2 at 2.58 Å). F has 3 Cr (1 at 1.99, 1 at 2.00 and 1 at 2.58 Å, the nearest two 134° apart). The shortest Cr–Cr distance is 3.62 Å.", "The strongest bonds, judged by their lengths, form layers, and the shortest contact between those is Cr–F at 2.58 Å. The longer bonds between the layers would make it count as three-dimensional if all were about 0.1 Å shorter, so calling it layered says little about how firmly the layers hold.", "Formation energy: −2.931 eV per atom, from antiferromagnetic bcc Cr (space group Im-3m) and F₂ molecules.", "Magnetism: antiferromagnetic, with no net moment. Spins are parallel out to 3.62 Å, and opposed in half of the Cr–Cr pairs at 3.67 Å and in half at 4.02 Å. The spins form alternating (011) layers, 3.4 Å apart. The moments within atomic spheres, whose radii are about 0.4 of each atom's shortest bond and so grow with it, are Cr ±3.12, F ±0.03 μB. r²SCAN searched the magnetic orders from 11 collinear starts, and its best with opposed spins was then relaxed in B3LYP, as were parallel spins. In B3LYP it lies 5.5 meV per Cr below them. In r²SCAN itself, the best order with opposed spins lies 1.4 meV per Cr above parallel spins.", "r²SCAN had relaxed the crystal to 13.03 Å³ per atom.", "Band gap (B3LYP): 4.10 eV, indirect. The least direct gap is 4.13 eV. That is in the zone of the magnetic cell, which is twice as large as the crystal's primitive cell and folds its bands. On this structure r²SCAN's gap is 1.75 eV, and its least direct gap is 1.82 eV."]}, "run_times": {"this_calculation": ["r²SCAN single point, 20 runs (spin-polarised): from 5 s (6 atoms, 90 k-points, light settings) to 23 s (12 atoms, 48 k-points, light settings) on 4 vCPUs, summing to 3.3 min.", "r²SCAN single point, 2 runs (spin-polarised): 7 s (24 atoms, 24 k-points, light settings) and 11 s (12 atoms, 240 k-points) on 16 vCPUs (Intel Xeon).", "r²SCAN relaxation (6 atoms, 112 k-points, spin-polarised, 9 steps): 16 s on 4 vCPUs (AMD EPYC).", "r²SCAN relaxation, 4 runs (spin-polarised): from 4 s (6 atoms, 480 k-points, 2 steps) to 17 s (24 atoms, 128 k-points, 5 steps) on 16 vCPUs (AMD EPYC), summing to 42 s.", "B3LYP single point, 2 runs (spin-polarised): 9 s (6 atoms, 72 k-points) and 19 s (12 atoms, 36 k-points) on 16 vCPUs (AMD EPYC).", "PBEsol+U single point, 4 runs (spin-polarised): from 4 s (6 atoms, 36 k-points) to 5 s (12 atoms, 16 k-points) on 4 vCPUs (AMD EPYC), summing to 19 s.", "PBEsol+U search for the lowest filling of the orbitals, 2 runs (spin-polarised, light settings): 6 s (12 atoms, 16 k-points) and 10 s (6 atoms, 36 k-points) on 4 vCPUs (AMD EPYC).", "B3LYP single point, 2 runs (spin-polarised): 52 s (12 atoms, 36 k-points) and 58 s (6 atoms, 72 k-points) on 16 vCPUs.", "B3LYP relaxation, 2 runs (spin-polarised): 71 s (12 atoms, 36 k-points, 8 steps) and 2.0 min (6 atoms, 72 k-points, 9 steps) on 16 vCPUs.", "r²SCAN single point with band energies, 3 runs (12 atoms, 240 k-points, spin-polarised): from 9 s (bands at 47 k-points) to 19 s (bands at 198 k-points) on 16 vCPUs (AMD EPYC), summing to 37 s.", "B3LYP single point with band energies (12 atoms, 54 k-points, bands at 4 k-points, spin-polarised): 34 s on 16 vCPUs (AMD EPYC).", "Together these used 2.3 vCPU-hours."]}}